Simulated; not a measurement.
{"formula": "PuGe3", "space_group": "Pm-3m", "property": "electric field gradients and quadrupole couplings", "method": {"name": "r²SCAN", "program": "dft", "known_error": "In our tests on 74 crystals, none a known magnet or with a U, 83 quadrupole couplings lay typically 10% from the measured ones, but small ones can be far off, and in four salts with nearly degenerate d orbitals Fe's Mössbauer splittings were mostly 1.6 to 3 times too large."}, "notes": ["The gradients are for atoms at rest. Vzz is the tensor's principal value of largest size. A coupling is the size of eQVzz/h, for the isotope's tabulated quadrupole moment Q (Stone, IAEA, INDC(NDS)-0833, 2021).", "Spin–orbit coupling is left out, which can move the gradients at and beside Pu. In our tests it moved some heavy elements' by next to nothing, and Bi's in Bi₂Se₃ by over half.", "The gradients are those of the magnetic state, whose order, uneven filling of the orbitals or slight distortion can give a site a gradient or an asymmetry that the structure's symmetry forbids. Where it makes a site's atoms differ, the largest is given. An NQR line leaves out the hyperfine field of that order, which would split it.", "The remaining notes are on the crystal's structure and ground state.", "A partly filled 5f shell has several states in r²SCAN, and a calculation can end in one that is up to 0.1 eV per atom above the lowest, with another gap and another ranking of the magnetic orders. In our tests, r²SCAN's volumes for metals with moments on plutonium ran from 6% too small to 10% too large.", "The ground state's moments on plutonium are the spins alone, without the orbital moments that spin–orbit coupling brings. The real moments on plutonium, and their order, may be quite different, and in many such metals they vanish.", "DFT can miss strong correlation in the 5f bands of plutonium, so the real states at the Fermi level may be quite different.", "r²SCAN can give a metal moments that are too large, or that the real one lacks, and can choose the wrong order."], "caution": "The crystal's structure or ground state is in some doubt; see the notes after the results.", "values": {"sites": {"Pu": {"Vzz_1e21_V_per_m2": null}, "Ge": {"Vzz_1e21_V_per_m2": 13.6, "asymmetry": 0.04, "Vzz_axis": "along ⟨100⟩", "isotope": "73Ge", "quadrupole_coupling_size_MHz": 64.6, "highest_NQR_line_MHz": 10.8}}}, "structure": {"cell": {"a": 4.257}, "sites": [["Pu", "1a", 0, 0, 0], ["Ge", "3c", 0, 0.5, 0.5]], "relaxed_in": "r²SCAN", "starting_structure": "a calculated one from the Materials Project"}, "ground_state": {"method": "r²SCAN", "program": "dft", "energy_above_hull_meV_per_atom": 16, "magnetic_order": "antiferromagnetic"}, "notes_on_the_results": {"notes": ["In 10²¹ V/m², Vzz comes out as −1.4 (asymmetry 0.00) at Pu. That isn't given as a value, since the f shell may be partly filled, and this calculation can't be relied on for which of its orbitals are filled.", "Among the atoms of Ge, Vzz lies along 3 different directions.", "By Löwdin's projections, Ge's p orbital along the axis of Vzz holds 0.69 electrons, and the two across it 0.86 each on average. These counts move charge from anions to cations, so they compare only between sites with like neighbours, and to about 0.03 electron. In our tests an imbalance of under 0.2 electron followed the gradient poorly.", "The remaining notes are on the crystal's structure and ground state.", "Learned potentials relaxed some other structures of this formula and put them higher, and DFT didn't calculate them, so one may still be lower.", "In its magnetic order, a distortion strains the crystal by up to 1.4%, which is averaged out in the structure that is given."]}, "run_times": {"this_property": ["r²SCAN single point with electric field gradients, 2 runs (8 atoms, spin-polarised): 55 s (1,296 k-points) and 63 s (2,560 k-points) on 16 vCPUs (AMD EPYC).", "r²SCAN single point (8 atoms, 1,728 k-points, spin-polarised): 52 s on 16 vCPUs (AMD EPYC).", "Together these used 45 vCPU-minutes."]}}